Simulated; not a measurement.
{"material": "amorphous Be₀.₆Nb₀.₄O₁.₆ on GaN", "family": "amorphous insulators on GaN and silicon carbide", "design": {"channel": "GaN", "host": "Be", "guest": "Nb", "share": 0.4, "nitrogen": 0}, "what": "one cell of amorphous Be₀.₆Nb₀.₄O₁.₆", "formula": "Be27Nb18O72", "method": "Quenched from the melt with the learned potential PET-MAD, which also gave the vibrations, and relaxed with its cell in r²SCAN (our DFT code). The gap with vibrations is from one snapshot, so its difference from the gap at rest is noisy. A gap is at Γ. It passes over one filled level for every 20 anions, and up to as many empty ones that are spread over fewer than ten atoms. The optical permittivity is from r²SCAN in VASP.", "check_against_measurements": {"summary": "Barriers for holes were compared with 18 photoemission values from three groups, mostly of simple oxides on GaN. A change of insulator within one group's values was 0.63 eV off, against 1.03 eV for predicting no change, but among the metal oxides alone it was hardly better than predicting no change. Barriers for electrons failed the same check (1.6 eV off, no better than no change), and oxynitrides, the interface's own dipole and the other properties are unchecked.", "properties": {"barrier for holes": {"bar": "missed, with an error in a change of 0.63 eV, where 0.5 was allowed and predicting no change gives 1.03", "least_change_taken_as_resolved": "0.65 eV"}}, "failed": {"barrier for electrons": "an error in a change of 1.63 eV, against a bar of 0.50 and 1.60 for predicting no change"}}, "known_limit": "Against 12 measured cases on GaN and SiC, ten of this method's conduction edges were within about 0.8 eV, as often high as low. MgO's was about 3 eV too low, and that of an oxide of Al and Ti 1.5 eV too high. So a change in the barrier for electrons between insulators was no better than predicting none.", "caveats": ["By our own rule, a cell is partly crystallised if its cations' strongest Bragg peak is over half a perfect crystal's. Glassy ones have 0.15 to 0.4 of it, and some lie between.", "The hybrid's gaps of these glasses can miss those of real films by about 2 eV either way. Silica's is 9.9 eV against a measured 8.9 (Afanas'ev and Stesmans, 2000), and MgO's barriers on GaN are 2.3 eV for holes and 0.1 for electrons, against a measured 1.2 and 2.8 (Supardan and colleagues, 2019)."], "quench_ps": 14.7, "partly_crystallised": false, "density_g_cm3": 3.34, "optical_permittivity_zz": 3.236, "gap_ev": {"r2scan": 3.873, "hse06": 4.986, "dielectric_dependent_pbe0": 6.316, "dielectric_dependent_pbe0_with_vibrations": 6.155}, "cations": {"Be": {"anions_around": 3.407, "median_bond_angstrom": 1.577}, "Nb": {"anions_around": 5.389, "median_bond_angstrom": 1.948}}, "largest_force_left_ev_angstrom": 0.039, "structure_from_learned_potential": {"lattice_angstrom": [[11.524, 0.0, 0.0], [0.0, 11.524, 0.0], [0.0, 0.0, 11.524]], "sites_fractional": [["Be", 0.4968, 0.7827, 0.4258], ["O", 0.2547, 0.7074, 0.1357], ["Be", 0.983, 0.5841, 0.3288], ["O", 0.8588, 0.0263, 0.7222], ["O", 0.09, 0.7224, 0.9388], ["O", 0.6053, 0.6592, 0.7605], ["O", 0.1726, 0.8971, 0.6468], ["Be", 0.8763, 0.91, 0.7982], ["O", 0.5511, 0.1085, 0.6229], ["Be", 0.3348, 0.115, 0.4164], ["O", 0.5203, 0.6508, 0.4256], ["O", 0.234, 0.1575, 0.0373], ["O", 0.875, 0.9351, 0.9554], ["O", 0.3144, 0.6186, 0.9125], ["Nb", 0.3183, 0.8395, 0.1997], ["O", 0.9414, 0.5903, 0.8354], ["O", 0.3002, 0.0882, 0.6952], ["O", 0.8451, 0.4135, 0.0023], ["O", 0.2454, 0.6986, 0.4775], ["O", 0.5824, 0.5676, 0.9666], ["O", 0.4812, 0.7937, 0.0868], ["O", 0.9018, 0.3922, 0.5554], ["O", 0.743, 0.8453, 0.8069], ["O", 0.874, 0.0566, 0.2843], ["O", 0.7227, 0.4269, 0.2435], ["Be", 0.1931, 0.6296, 0.3773], ["Nb", 0.5671, 0.655, 0.0959], ["O", 0.2645, 0.4845, 0.1006], ["Be", 0.4786, 0.6503, 0.7204], ["Be", 0.2333, 0.0116, 0.6101], ["Nb", 0.2429, 0.7459, 0.6298], ["O", 0.9049, 0.2736, 0.1739], ["Nb", 0.7128, 0.8864, 0.9649], ["O", 0.8449, 0.2479, 0.3829], ["O", 0.0402, 0.52, 0.0761], ["O", 0.4777, 0.2413, 0.7873], ["Be", 0.8719, 0.0425, 0.5866], ["Nb", 0.1838, 0.6185, 0.0061], ["O", 0.6928, 0.4715, 0.4546], ["O", 0.7789, 0.2357, 0.6751], ["O", 0.6562, 0.4259, 0.789], ["Be", 0.1034, 0.174, 0.0224], ["Be", 0.6136, 0.5472, 0.8356], ["O", 0.4753, 0.1655, 0.994], ["Nb", 0.5868, 0.5344, 0.3431], ["O", 0.3951, 0.383, 0.9374], ["O", 0.6057, 0.3444, 0.0314], ["O", 0.475, 0.4067, 0.364], ["Nb", 0.9154, 0.9776, 0.1242], ["O", 0.8088, 0.8424, 0.3667], ["Be", 0.7772, 0.1236, 0.7591], ["O", 0.984, 0.8491, 0.1817], ["O", 0.4428, 0.8464, 0.3141], ["Be", 0.4631, 0.3289, 0.4714], ["Be", 0.945, 0.1407, 0.3936], ["Be", 0.8261, 0.1878, 0.2563], ["Nb", 0.842, 0.4113, 0.4127], ["Be", 0.5666, 0.1033, 0.915], ["Be", 0.4763, 0.3058, 0.0176], ["O", 0.2735, 0.34, 0.7156], ["O", 0.7544, 0.7407, 0.6029], ["Nb", 0.9763, 0.4505, 0.8957], ["Be", 0.4826, 0.934, 0.0618], ["Be", 0.6979, 0.7466, 0.7233], ["O", 0.0234, 0.08, 0.0738], ["O", 0.7042, 0.7472, 0.0339], ["O", 0.4273, 0.5265, 0.7351], ["O", 0.2547, 0.5179, 0.3396], ["O", 0.9749, 0.8266, 0.7646], ["O", 0.9905, 0.819, 0.5357], ["O", 0.337, 0.9554, 0.0862], ["O", 0.5454, 0.8633, 0.5218], ["O", 0.0789, 0.6728, 0.3147], ["O", 0.3639, 0.2385, 0.4911], ["O", 0.296, 0.1365, 0.2787], ["O", 0.6713, 0.1473, 0.8392], ["O", 0.7634, 0.0175, 0.5057], ["Be", 0.0781, 0.7965, 0.2625], ["O", 0.7396, 0.9768, 0.1145], ["Nb", 0.3364, 0.4386, 0.2282], ["Nb", 0.0362, 0.3733, 0.1526], ["Nb", 0.7394, 0.3397, 0.1099], ["O", 0.7085, 0.1874, 0.1835], ["O", 0.6585, 0.6418, 0.233], ["Nb", 0.3644, 0.1373, 0.1204], ["Nb", 0.5921, 0.0142, 0.5045], ["O", 0.8832, 0.5994, 0.4171], ["O", 0.4698, 0.5461, 0.1945], ["O", 0.5649, 0.9671, 0.9518], ["O", 0.5322, 0.332, 0.5886], ["O", 0.3917, 0.7439, 0.6845], ["O", 0.1338, 0.6709, 0.714], ["O", 0.1735, 0.3227, 0.2281], ["O", 0.4609, 0.0549, 0.405], ["O", 0.4095, 0.2967, 0.1512], ["Be", 0.102, 0.0867, 0.4594], ["Be", 0.8829, 0.3236, 0.6683], ["O", 0.0731, 0.1604, 0.3515], ["O", 0.9778, 0.0798, 0.5153], ["Nb", 0.6219, 0.289, 0.721], ["O", 0.6488, 0.0019, 0.3258], ["Be", 0.1764, 0.2006, 0.287], ["O", 0.9503, 0.3478, 0.7784], ["Be", 0.5106, 0.979, 0.2994], ["Be", 0.0392, 0.8549, 0.6546], ["Nb", 0.8566, 0.7497, 0.4839], ["Be", 0.6525, 0.0583, 0.1923], ["O", 0.5134, 0.0262, 0.1687], ["O", 0.9717, 0.4525, 0.3015], ["O", 0.227, 0.0546, 0.4862], ["O", 0.148, 0.4829, 0.8838], ["Be", 0.0249, 0.7081, 0.8144], ["Nb", 0.3724, 0.2237, 0.6617], ["O", 0.0605, 0.3002, 0.0063], ["Nb", 0.3172, 0.4625, 0.832], ["Be", 0.7798, 0.9762, 0.3663], ["O", 0.188, 0.8745, 0.2802]]}, "structure_after_r2scan": {"lattice_angstrom": [[11.461, -0.084, 0.111], [-0.084, 11.584, -0.012], [0.111, -0.012, 11.487]], "sites_fractional": [["Be", 0.4976, 0.7804, 0.4223], ["O", 0.2499, 0.7116, 0.133], ["Be", 0.9878, 0.5858, 0.3267], ["O", 0.8593, 0.0301, 0.7269], ["O", 0.09, 0.7203, 0.9314], ["O", 0.605, 0.6662, 0.7569], ["O", 0.1715, 0.8982, 0.6512], ["Be", 0.8745, 0.9117, 0.7984], ["O", 0.5367, 0.104, 0.627], ["Be", 0.3334, 0.1136, 0.4209], ["O", 0.5271, 0.6507, 0.4165], ["O", 0.2334, 0.153, 0.0438], ["O", 0.8742, 0.9305, 0.9583], ["O", 0.3166, 0.6144, 0.9214], ["Nb", 0.3216, 0.84, 0.1977], ["O", 0.94, 0.5874, 0.8294], ["O", 0.2927, 0.0931, 0.7032], ["O", 0.8419, 0.401, 0.987], ["O", 0.2542, 0.7057, 0.4718], ["O", 0.5671, 0.5649, 0.9577], ["O", 0.4826, 0.7967, 0.0843], ["O", 0.9016, 0.3954, 0.5498], ["O", 0.7407, 0.8508, 0.8062], ["O", 0.8734, 0.0572, 0.2841], ["O", 0.7335, 0.421, 0.2466], ["Be", 0.1971, 0.6306, 0.3793], ["Nb", 0.5572, 0.6503, 0.0866], ["O", 0.2328, 0.4826, 0.1139], ["Be", 0.4784, 0.6554, 0.7235], ["Be", 0.229, 0.0152, 0.6167], ["Nb", 0.24, 0.748, 0.626], ["O", 0.9149, 0.281, 0.1717], ["Nb", 0.7103, 0.8825, 0.9673], ["O", 0.8488, 0.2483, 0.3798], ["O", 0.0277, 0.5214, 0.0655], ["O", 0.4802, 0.2468, 0.7894], ["Be", 0.8666, 0.0459, 0.5907], ["Nb", 0.1776, 0.6197, 0.0066], ["O", 0.6941, 0.4742, 0.4524], ["O", 0.7835, 0.2362, 0.6731], ["O", 0.6581, 0.4296, 0.7834], ["Be", 0.1037, 0.1728, 0.0243], ["Be", 0.5876, 0.5442, 0.8199], ["O", 0.4793, 0.1708, 0.9993], ["Nb", 0.5904, 0.5291, 0.339], ["O", 0.3866, 0.3792, 0.9491], ["O", 0.603, 0.3534, 0.0455], ["O", 0.4746, 0.4054, 0.3624], ["Nb", 0.915, 0.9728, 0.1263], ["O", 0.8081, 0.8467, 0.3678], ["Be", 0.7809, 0.1295, 0.7631], ["O", 0.9891, 0.8487, 0.184], ["O", 0.445, 0.8453, 0.3131], ["Be", 0.4652, 0.3275, 0.4711], ["Be", 0.944, 0.1397, 0.3949], ["Be", 0.8358, 0.1902, 0.2511], ["Nb", 0.8447, 0.4128, 0.406], ["Be", 0.5708, 0.1078, 0.9196], ["Be", 0.4752, 0.3095, 0.0271], ["O", 0.2839, 0.3464, 0.7153], ["O", 0.7604, 0.7439, 0.6027], ["Nb", 0.9761, 0.4496, 0.8887], ["Be", 0.4842, 0.9359, 0.0619], ["Be", 0.7007, 0.7503, 0.723], ["O", 0.0176, 0.0808, 0.0727], ["O", 0.7001, 0.7392, 0.0252], ["O", 0.4485, 0.5264, 0.7564], ["O", 0.2541, 0.5139, 0.3515], ["O", 0.9704, 0.8258, 0.7624], ["O", 0.9963, 0.8181, 0.5307], ["O", 0.3399, 0.9567, 0.0838], ["O", 0.5406, 0.8596, 0.5224], ["O", 0.0856, 0.6741, 0.315], ["O", 0.3657, 0.2368, 0.4933], ["O", 0.2973, 0.1327, 0.2828], ["O", 0.674, 0.1556, 0.8425], ["O", 0.7581, 0.0196, 0.5103], ["Be", 0.0838, 0.7983, 0.2639], ["O", 0.7381, 0.9669, 0.1201], ["Nb", 0.3282, 0.4391, 0.231], ["Nb", 0.0499, 0.3792, 0.1492], ["Nb", 0.7437, 0.3377, 0.1076], ["O", 0.7178, 0.1834, 0.1763], ["O", 0.6566, 0.6234, 0.215], ["Nb", 0.3652, 0.1359, 0.1242], ["Nb", 0.5861, 0.0116, 0.5085], ["O", 0.8816, 0.6024, 0.4084], ["O", 0.4526, 0.5489, 0.1886], ["O", 0.568, 0.9726, 0.9539], ["O", 0.5387, 0.3292, 0.5847], ["O", 0.384, 0.7373, 0.689], ["O", 0.1275, 0.6698, 0.7046], ["O", 0.1767, 0.3173, 0.2363], ["O", 0.4569, 0.0504, 0.4087], ["O", 0.4047, 0.2985, 0.1574], ["Be", 0.0987, 0.0829, 0.4614], ["Be", 0.8885, 0.3244, 0.6624], ["O", 0.073, 0.1512, 0.3507], ["O", 0.9738, 0.0806, 0.5179], ["Nb", 0.6261, 0.2924, 0.7194], ["O", 0.6474, 0.0039, 0.3295], ["Be", 0.1774, 0.1956, 0.2892], ["O", 0.9609, 0.3464, 0.7693], ["Be", 0.5095, 0.9783, 0.3017], ["Be", 0.0371, 0.8554, 0.6522], ["Nb", 0.8597, 0.7515, 0.4797], ["Be", 0.6558, 0.0562, 0.1946], ["O", 0.5142, 0.028, 0.1718], ["O", 0.9817, 0.4554, 0.3006], ["O", 0.2237, 0.0556, 0.492], ["O", 0.1504, 0.4841, 0.8809], ["Be", 0.0208, 0.7072, 0.8089], ["Nb", 0.3759, 0.2219, 0.6643], ["O", 0.0706, 0.3005, 0.0057], ["Nb", 0.3203, 0.4597, 0.8392], ["Be", 0.7777, 0.9789, 0.3697], ["O", 0.1928, 0.8779, 0.2817]]}, "run_times": ["r²SCAN and HSE06 on the channel's crystal in our DFT code (4 atoms): 11 s on 16 vCPUs (Intel Xeon).", "melt, quench and vibrations of the glass with PET-MAD, 6 runs (117 atoms): 2,895 to 3,634 s each on 4 vCPUs (AMD EPYC).", "r²SCAN relaxation of the glass in our DFT code, 6 runs (117 atoms): 125 to 491 s each on 16 vCPUs (AMD EPYC).", "levels of the glass in our DFT code, once with HSE06 and twice with dielectric-dependent PBE0, 6 runs (117 atoms): 231 to 994 s each on 16 vCPUs (AMD EPYC, Intel Xeon).", "melt and quench of the insulator on the channel with PET-MAD, 10 runs (307 atoms): 1,601 to 3,157 s each on 16 vCPUs (AMD EPYC).", "r²SCAN relaxation of the stack in our DFT code, 10 runs (397 atoms): 401 to 808 s each on 16 vCPUs (AMD EPYC)."]}